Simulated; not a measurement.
{"formula": "BaHf2O5", "space_group": "C2/m", "property": "point defect", "of": {"defect": "interstitial Hf"}, "method": {"name": "HSE06 supercell at one k-point, with the atoms held where r²SCAN left them after a search in PBEsol, and corrected for its size", "program": "VASP 6.6.1, with our DFT code for the band gap and the permittivities, and pydefect 0.10.1 for the correction"}, "notes": ["Charges from +4 to +2 were calculated, in a supercell of 72 atoms whose images lie 9.8 Å apart. There, at one mean-value k-point, away from Γ, VASP relaxed ten defect structures with PBEsol, and then, with r²SCAN, the best at each charge that the defect held. A relaxation stops, often at its first step in the second functional, once it is predicted to gain under 4 meV more in the first or 8 meV in the second, and that gain is counted. One that runs out of steps may have up to 50 meV left. The size correction (after Kumagai and Oba) uses a static permittivity of 19 to 35 by axis.", "Where Hf has a partly filled d or f shell, its levels are less sure, since its structures and spins come from semilocal functionals, and a hybrid too can misplace such a shell.", "Each charge's spin was chosen at a k-point that splits degenerate levels, and in PBEsol unless another came close there, so a higher one may be the true one. Only its likeliest places were calculated, so a lower one may have been missed. Only the nearest neighbours are listed, so longer bonds may be left out.", "The remaining notes are on the crystal's structure and ground state.", "The gap in r²SCAN is typically 20 to 30% too narrow, by our tests."], "caution": "Some of these results are doubtful; see the notes after them.", "values": {"host_band_gap_eV": 5.11, "stable_charges": null, "transition_levels": [{"charges": "+4/+3", "above_valence_band_eV": 4.12, "below_conduction_band_eV": 0.99}, {"charges": "+3/+2", "above_valence_band_eV": 4.21, "below_conduction_band_eV": 0.9}, {"charges": "+2/+1", "above_valence_band_eV": null, "below_conduction_band_eV": null}, {"charges": "+1/0", "above_valence_band_eV": null, "below_conduction_band_eV": null}]}, "structure": {"cell": {"a": 18.239, "b": 4.098, "c": 9.808, "beta": 102.3}, "sites": [["Ba", "2a", 0, 0, 0], ["Ba", "4i", 0.1484, 0, 0.4995], ["Hf", "4i", 0.2919, 0, 0.1292], ["Hf", "4i", 0.3421, 0, 0.8177], ["Hf", "4i", 0.462, 0, 0.2918], ["O", "2d", 0, 0.5, 0.5], ["O", "4i", 0.0379, 0, 0.7226], ["O", "4i", 0.1765, 0, 0.1612], ["O", "4i", 0.2371, 0, 0.8993], ["O", "4i", 0.297, 0, 0.6213], ["O", "4i", 0.3501, 0, 0.3193], ["O", "4i", 0.3872, 0, 0.0605], ["O", "4i", 0.4489, 0, 0.8077]], "relaxed_in": "r²SCAN", "starting_structure": "a guess, made by putting other elements into another crystal's structure, and relaxing or resizing it with learned potentials"}, "ground_state": {"method": "r²SCAN", "program": "our DFT code", "energy_above_hull_meV_per_atom": 93, "magnetic_order": "none"}, "notes_on_the_results": {"notes": ["VASP then ran HSE06 on three of the defect's structures and on the perfect cell, with the atoms held. Those are the states that were stable in r²SCAN or might become so, with any other spin that lay lowest in PBEsol but that neither of the two could hold, and the hybrid hasn't tested any other charge. The valence-band top is the perfect cell's highest level, moved by r²SCAN's step from its k-point to the true top, and the gap of 5.1 eV is HSE06's by our DFT code. These values leave out spin–orbit coupling, which hardly changes the ground state's gap.", "As the Fermi level rises through the gap, the defect's charge seems to go from +4 to +3, then +2, then +1, then 0. (+4/+3) lies 4.12 eV above the valence-band top and 0.99 eV below the conduction-band bottom. (+3/+2) lies 4.21 eV above the valence-band top and 0.90 eV below the conduction-band bottom. (+2/+1) isn't settled: at a charge of +1, its electron might trap itself in so polar a crystal, and no distortion that would trap it was calculated. (+1/0) isn't settled: at a charge of +1, its electron might trap itself in so polar a crystal, and no distortion that would trap it was calculated. It isn't known whether the defect can turn negative.", "Counting from the valence-band top, the study from r²SCAN's energies, in the same gap, has (+4/+3) at 4.05 eV; (+3/+2) at 4.16 eV; (+2/+1) not settled; (+1/0) not settled. Not all of that study's levels are settled.", "At a charge of +4, it has 5 O at 1.96 to 2.32 Å, and one Ba atom has moved 1.0 Å away from it. At a charge of +3, with one unpaired electron and 84% of the atoms' spin on two Hf, it has 5 O at 1.98 to 2.35 Å, and 3 Ba atoms have moved 0.7 to 0.9 Å away from it. At a charge of +2, it has 5 O at 1.99 to 2.36 Å, and 3 Ba atoms have moved 0.7 to 0.9 Å away from it.", "The charge +3 is stable by only 0.04 eV, which is within this method's error, so it may not be stable at all. HSE06 often makes so wide a gap too narrow, by a few tenths of an eV or, in the widest, by over 2 eV, so levels may lie further from one edge or both than is given, and one just inside the true gap may be missed."], "on_the_method": {"known_error": "This sort of defect wasn't checked systematically, but donors' levels deeper than 0.1 eV were 0.3 eV from measured ones on average, and anion vacancies' 0.5 eV."}}, "run_times": {"this_property": ["Our DFT code, r²SCAN single point (24 atoms, 24 k-points): 13 s on 4 vCPUs (AMD EPYC).", "Our DFT code, HSE06 single point with band energies (24 atoms, 25 k-points, bands at 2 k-points): 3.7 min on 16 vCPUs (Intel Xeon).", "Our DFT code, r²SCAN single point with band energies (24 atoms, 60 k-points, bands at 4 k-points): 11 s on 16 vCPUs (AMD EPYC).", "Our DFT code, r²SCAN DFPT Γ-point phonons, permittivity and Born charges with their ground state (24 atoms, 24 k-points, further k-points of its own for the field's response): 95 s on 16 vCPUs (AMD EPYC).", "pydefect, finite-size charge corrections, 16 runs: 2 to 3 s each on 4 vCPUs (AMD EPYC), summing to 40 s.", "Its runs, timed or not, include those on the perfect crystal, and the semilocal search for the defect's structures."]}}